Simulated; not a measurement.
{"formula": "MgCd3Te4", "space_group": "I-42m", "property": "effective masses", "method": {"name": "r²SCAN+rVV10 without spin–orbit coupling or phonons, as the bare bands' conductivity masses, averaged over each edge's carriers at 300 K", "program": "The DFT code and BoltzTraP2 26.3.1", "known_error": "In our tests against HSE06 with spin–orbit coupling, r²SCAN's mean masses were 8% off for the electrons of 12 semiconductors and 13% off for the holes of nine, which were mostly too light."}, "notes": ["A carrier's mass is the harmonic mean over directions.", "The distance to the next band is the least at one k-point, among the states within 0.1 eV of the edge.", "Spin–orbit coupling on its heavy atoms can change the masses markedly.", "Spin–orbit coupling splits a degenerate valence top, and can make the holes' density-of-states mass lighter.", "The remaining notes are on the crystal's structure and ground state.", "The gap in r²SCAN+rVV10 is typically 20 to 30% too narrow, by our tests.", "With spin–orbit coupling a gap in r²SCAN+rVV10 is usually too narrow, so it needn't be nearer the real one than the gap without."], "structure": {"cell": {"a": 6.497, "c": 12.993}, "sites": [["Mg", "2a", 0, 0, 0], ["Cd", "2b", 0, 0, 0.5], ["Cd", "4d", 0, 0.5, 0.25], ["Te", "8i", 0.2472, 0.2472, 0.1237]], "relaxed_in": "r²SCAN+rVV10", "starting_structure": "a calculated one from the Alexandria database"}, "values": {"electron_mass_mₑ": 0.14, "electron_masses_by_direction_mₑ": {"in the ab plane": 0.13, "along c": 0.14}, "electron_density_of_states_mass_mₑ": 0.13, "effective_density_of_conduction_states_at_300_K_per_cm3": 1.2e+18, "conduction_bottom_at": "Γ", "distance_to_the_next_conduction_band_eV": 1.21, "hole_mass_mₑ": 0.67, "hole_masses_by_direction_mₑ": {"in the ab plane": 0.67, "along c": 0.67}, "hole_density_of_states_mass_mₑ": 1.9, "effective_density_of_valence_states_at_300_K_per_cm3": 6.5e+19, "valence_top_at": "Γ", "distance_to_the_next_valence_band_eV": 0.0}, "ground_state": {"method": "r²SCAN+rVV10", "program": "dft", "energy_above_hull_meV_per_atom": 2, "magnetic_order": "none"}, "notes_on_the_results": {"notes": ["Two bands meet at the valence top."]}, "run_times": {"this_property": ["r²SCAN+rVV10 single point with band energies (8 atoms, 32 k-points, bands at 27 k-points): 15 s on 4 vCPUs (AMD EPYC).", "r²SCAN+rVV10 single point with band energies, 5 runs (8 atoms, 32 k-points): from 15 s (bands at 134 k-points) to 31 s (bands at 320 k-points) on 16 vCPUs, summing to 1.8 min.", "BoltzTraP2, band interpolation and Boltzmann transport (8 atoms, 4 bands, 646 irreducible k-points): 9 s on 4 vCPUs (AMD EPYC).", "Together these used 30 vCPU-minutes."]}}